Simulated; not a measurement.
{"formula": "LiNiGeO4", "space_group": "Imma", "property": "magnetic ground state among collinear orders", "method": {"name": "r²SCAN+U (U = 2.4 eV on Ni)", "program": "dft", "known_error": "On oxides and halides with a U in our tests, it told rightly whether a magnet has a net moment or is an antiferromagnet in 158 of 184, missed measured ordered moments by 0.3 μB on average, and gave an order to 10 of 11 that really have none. Its competing phases and elements may have used any of our builds. Put on one zero, their energies agreed within 0.13 meV per atom in nine of ten, but about one magnetic run in fifty ended in another state."}, "notes": ["The moments are spins alone, and a site's is that within a sphere whose radius is about 0.4 of its atom's shortest bond.", "A label such as O1 counts that element's sites, in the structure's order.", "In our tests on oxides, the gap in r²SCAN with a U missed measured ones by 0.5 eV on average, and was about as often too wide as too narrow."], "caution": "Some of these results are doubtful; see the notes after them.", "structure": {"cell": {"a": 5.635, "b": 5.635, "c": 8.465}, "sites": [["Li", "4e", 0, 0.25, 0.6191], ["Ni", "4a", 0, 0, 0], ["Ge", "4c", 0.25, 0.25, 0.25], ["O", "8h", 0, 0.0261, 0.2487], ["O", "8i", 0.2237, 0.25, 0.0231]], "relaxed_in": "r²SCAN+U (U = 2.4 eV on Ni)", "starting_structure": "a calculated one, made by putting other elements into a structure from the Materials Project or the Crystallography Open Database and relaxing it with the learned potential PET-OMat"}, "values": {"magnetic_order": "ferromagnetic", "kind_of_order_is_decided_in_this_method": true, "net_moment_μB_per_formula_unit": 1.0, "magnetisation_T": 0.17, "site_moments_μB": {"Ni": 0.99, "O1": 0.07, "O2": -0.08}, "list_of_orders": [{"order": "parallel spins", "energy_meV_per_magnetic_atom": 0}, {"order": "spins opposed in none of the Ni–Ni pairs at 2.82 Å, 1/4 at 5.08 Å and 1/4 at 5.64 Å", "energy_meV_per_magnetic_atom": 3.2}, {"order": "spins opposed in all of the Ni–Ni pairs at 2.82 Å, all at 5.08 Å and none at 5.64 Å", "energy_meV_per_magnetic_atom": 4.8}, {"order": "spins opposed in none of the Ni–Ni pairs at 2.82 Å, half at 5.08 Å and half at 5.64 Å", "energy_meV_per_magnetic_atom": 6.3}]}, "ground_state": {"method": "r²SCAN+U", "program": "dft", "energy_above_hull_meV_per_atom": 7}, "notes_on_the_results": {"notes": ["By their coarse meshes of k-points, the list's energies can be several meV off.", "This is the lowest state found from ten collinear starts. The list's distances and energies, per Ni, are from rougher runs with fewer k-points, on the structure relaxed from parallel spins. With the two compared states relaxed and with the full k-points, the best other state of short period (spins opposed in all of the pairs at 2.82 Å, all at 5.08 Å and none at 5.64 Å) lies 4.8 meV per Ni higher. An order that turns over less often, as with two layers up and two down, or unevenly, as with one spin in four, lies closer to parallel spins, at +3.2 meV per Ni with the full k-points, but isn't counted as the best other state. The list leaves out further states, from +8.0 up.", "The electrons with a U may settle in several states, and this is the lowest that a search found in this cell."]}}